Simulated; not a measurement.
{"formula": "Al2SbSe4", "space_group": "P4/nnc", "property": "spin–orbit splittings at the band edges", "method": {"name": "r²SCAN with spin–orbit coupling", "program": "dft", "known_error": "In our tests on 11 semiconductors with no atom heavier than tellurium, r²SCAN's split-off energies were typically 5% under the measured ones (in Carrier and Wei, arXiv:cond-mat/0403409), while its gaps are usually too narrow, and its spin splittings have had only one test against measurement (Sakano et al., arXiv:1205.3005)."}, "notes": ["The bands, and so the gap, were made self-consistent with spin–orbit coupling, with no atom moved.", "The crystal has an inversion, which with time reversal keeps every level twofold, so no band's spins are split.", "Coordinates of k are in the reciprocal axes of the conventional cell.", "The remaining notes are on the crystal's structure and ground state.", "The gap in r²SCAN+rVV10 is typically 20 to 30% too narrow, by our tests.", "With spin–orbit coupling a gap in r²SCAN+rVV10 is usually too narrow, so it needn't be nearer the real one than the gap without."], "caution": "The crystal's structure or ground state is in some doubt; see the notes after the results.", "values": {"r²SCAN_gap_without_the_coupling_eV": 2.35, "r²SCAN_gap_with_the_coupling_eV": 2.17, "valence_top_at": "near k = (0.5, 0.5, 0.33)", "conduction_bottom_at": "near k = (0.17, 0.17, 0)", "valence_spin_splitting_meV": 0, "valence_spin_splitting_coefficient_α_eV_Å": 0, "conduction_spin_splitting_meV": 0, "conduction_spin_splitting_coefficient_α_eV_Å": 0}, "structure": {"origin_choice": 2, "cell": {"a": 7.705, "c": 12.437}, "sites": [["Al", "4c", 0.25, 0.75, 0.75], ["Al", "4d", 0.25, 0.75, 0], ["Sb", "4e", 0.25, 0.25, 0.1278], ["Se", "16k", 0.0853, 0.5787, 0.6258]], "relaxed_in": "r²SCAN+rVV10", "starting_structure": "a guess, made by putting other elements into another crystal's structure, and relaxing or resizing it with learned potentials"}, "ground_state": {"method": "r²SCAN+rVV10", "program": "dft", "energy_above_hull_meV_per_atom": 0, "magnetic_order": "none"}, "notes_on_the_results": {"notes": ["Without the coupling, neither edge is a threefold level that lies clear of the other bands, so no split-off energy is given.", "The remaining notes are on the crystal's structure and ground state.", "The ground state's band edges weren't searched for again with spin–orbit coupling, so its gap with that may be too wide."]}, "run_times": {"this_property": ["r²SCAN single point (28 atoms, 18 k-points): 20 s on 4 vCPUs (AMD EPYC).", "r²SCAN single point (28 atoms, 75 k-points): 10 s on 16 vCPUs (AMD EPYC).", "r²SCAN single point with band energies, 4 runs (28 atoms, 18 k-points): from 14 s (bands at 31 k-points) to 22 s (bands at 32 k-points) on 16 vCPUs (AMD EPYC), summing to 76 s.", "r²SCAN+SOC single point with band energies (28 atoms, 18 k-points, with a search for the band edges over many further k-points): 39 s on 16 vCPUs (AMD EPYC).", "Together these used 35 vCPU-minutes."]}}